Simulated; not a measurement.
{"formula": "FeNb2VSe10", "space_group": "Pm", "property": "magnetic ground state among collinear orders", "method": {"name": "r²SCAN+rVV10", "program": "dft", "known_error": "On metals of V to Ni other than oxides and halides in our tests, it told rightly whether a magnet has a net moment or is an antiferromagnet in 82 of 96, made strong magnets' net moments 14% too large on average, and gave moments to 13 of 22 that have no magnetic order. Its competing phases and elements may have used any of our builds. Put on one zero, their energies agreed within 0.13 meV per atom in nine of ten, but about one magnetic run in fifty ended in another state."}, "notes": ["The moments are spins alone, and a site's is that within a sphere whose radius is about 0.4 of its atom's shortest bond.", "A label such as Nb1 counts that element's sites, in the structure's order.", "Plain r²SCAN's moments in the antiferromagnetic metals that we tested were about right where the measured ones are large, but 1 to 2 μB too high where those are about 2 μB or less. Plain r²SCAN also gives moments, small or large, to many metals that have no magnetic order.", "Without a U, r²SCAN+rVV10 can turn an insulating sulfide or selenide with moments into a metal, as r²SCAN did GaV₄S₈ in our tests, though most such metals had no gap in HSE06 either."], "caution": "Some of these results are doubtful; see the notes after them.", "values": {"magnetic_order": "antiferromagnetic", "kind_of_order_is_decided_in_this_method": true, "net_moment_μB_per_formula_unit": 0.0, "site_moments_μB": {"Fe": [3.2, -3.2], "Nb1": [0.06, -0.06], "V": [1.43, -1.43], "Se2": [0.08, -0.08], "Se5": [0.12, -0.12], "Se7": [0.08, -0.08]}, "list_of_orders": [{"order": "the ground state's order (spins opposed in all of the Fe–V pairs at 3.06 Å, none at 7.75 Å and none at 8.34 Å)", "energy_meV_per_magnetic_atom": -222}, {"order": "spins opposed in all of the Fe–V pairs at 3.06 Å, none at 7.75 Å and all at 8.34 Å", "energy_meV_per_magnetic_atom": -221}, {"order": "Fe opposed to V (spins opposed in all of the Fe–V pairs at 3.06 Å, all at 7.75 Å and all at 8.34 Å)", "energy_meV_per_magnetic_atom": -219}, {"order": "spins opposed in half of the Fe–V pairs at 3.06 Å, half at 7.75 Å and half at 8.34 Å", "energy_meV_per_magnetic_atom": -114}, {"order": "parallel spins", "energy_meV_per_magnetic_atom": 0}]}, "structure": {"cell": {"a": 9.167, "b": 3.491, "c": 10.474, "beta": 115.19}, "sites": [["Fe", "1a", 0, 0, 0], ["Nb", "1a", 0.2853, 0, 0.5564], ["Nb", "1b", 0.8344, 0.5, 0.2818], ["V", "1b", 0.1088, 0.5, 0.8173], ["Se", "1a", 0.0503, 0, 0.2853], ["Se", "1a", 0.3177, 0, 0.8272], ["Se", "1a", 0.5996, 0, 0.1551], ["Se", "1a", 0.7181, 0, 0.4056], ["Se", "1a", 0.8937, 0, 0.7452], ["Se", "1b", 0.0693, 0.5, 0.5534], ["Se", "1b", 0.2095, 0.5, 0.0744], ["Se", "1b", 0.3954, 0.5, 0.4277], ["Se", "1b", 0.5231, 0.5, 0.6765], ["Se", "1b", 0.8031, 0.5, 1.0083]], "relaxed_in": "r²SCAN+rVV10", "starting_structure": "a calculated one from the Materials Project"}, "ground_state": {"method": "r²SCAN+rVV10", "program": "dft", "energy_above_hull_meV_per_atom": 10}, "notes_on_the_results": {"notes": ["By their coarse meshes of k-points, the list's energies can be several meV off.", "Spins are opposed in all of the Fe–V pairs at 3.05 Å and in none of the Fe–Fe pairs at 3.49 Å. The spins form (1 0 −1) layers 2.4 to 5.8 Å apart, two up and two down.", "This is the lowest state found from 23 collinear starts. The list's distances and energies, per Fe or V atom, are from rougher runs with fewer k-points, on one structure close to the final one. With the two compared states relaxed and with the full k-points, this state lies 136 meV per Fe or V atom below parallel spins. The list leaves out further states, from −0.3 up."]}}